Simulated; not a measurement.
{"formula": "Y3Mg2C", "space_group": "Cmmm", "property": "magnetic moments under pressure", "method": {"name": "r²SCAN, from cells of slightly less and more volume with the shape and atoms relaxed, at 0 K", "program": "dft", "known_error": "In our tests of r²SCAN on three strongly magnetic metals, the net moment's fall with pressure was within 12% of the measured one in two of them, but three times too small in YFe₂, and in 29 crystals whose d ln m/d ln V was 1 or more, another meta-GGA found no magnetic order in half, and typically differed by a factor of two in the rest."}, "notes": ["The remaining notes are on the crystal's structure and ground state.", "r²SCAN can give a metal moments that are too large, or that the real one lacks, and can choose the wrong order."], "values": {"log_moment_slope_with_log_volume": 1.5, "hydrostatic_bulk_modulus_GPa": 47.5}, "structure": {"cell": {"a": 5.099, "b": 16.498, "c": 3.549}, "sites": [["Y", "2a", 0, 0, 0], ["Y", "4j", 0, 0.3965, 0.5], ["Mg", "4i", 0, 0.2024, 0], ["C", "2b", 0.5, 0, 0]], "relaxed_in": "r²SCAN", "starting_structure": "a calculated one from the Alexandria database"}, "ground_state": {"method": "r²SCAN", "program": "dft", "energy_above_hull_meV_per_atom": 45, "magnetic_order": "ferromagnetic"}, "notes_on_the_results": {"notes": ["With 2% less and more volume (steps of 0.02 in ln V), and the shape and atoms relaxed, in the same magnetic order, the pressure changes by +0.98 and −0.92 GPa, which is a bulk modulus of 47.5 GPa. Each 1% of volume changes a by 0.20%, b by 0.47% and c by 0.33%.", "The integral of the spin density's size, which is 0.29 μB per atom, changes by −3.13% when squeezed and by +2.88% when stretched, so d ln m/d ln V is 1.50. The net moment changes by −0.045 and +0.039 μB per formula unit."]}, "run_times": {"this_property": ["r²SCAN relaxation in a fixed cell, 6 runs (6 atoms, 560 k-points, spin-polarised): from 16 s (1 step) to 26 s (3 steps) on 16 vCPUs, summing to 2.0 min."]}}